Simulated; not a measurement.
{"film": "amorphous In–Ga–Zn oxide (In:Ga:Zn = 4:2:3)", "defect": "one added H", "series": "Added H atoms in amorphous In–Ga–Zn oxide (In:Ga:Zn = 4:2:3), from site to site", "method": "Plane-wave PAW DFT in our DFT code, at the one k-point (¼, ¼, ¼) and at the film's own fixed lattice. r²SCAN found the structures, with the middle of a smooth cutoff at 330 eV in the searches and then at 540 eV. HSE06, DD-PBE0 and HISS are single points at those structures, at 510 eV. DD-PBE0 has 1/ε∞ = 0.267 of exact exchange, by the film's calculated ε∞, and HISS is a double range-separated hybrid. An even number of electrons was relaxed without spin, and then tested for a lower magnetic state in r²SCAN, but in the hybrids only at saddles with a narrow gap. \"HSE06, relaxed\" is no single point, but has each structure converged again in HSE06. At each charge DFT relaxed starting structures about the site, and for a full shell that stayed there a learned potential proposed more. The lowest form at the site was taken, which needn't be the lowest in the cell. Where hops were searched, it then settled, step by step, into any lower minimum that it reaches with its electrons kept, either over less than 0.2 eV or, if that minimum is no hop away, by a way no higher than its lowest hop. Values are for the settled form unless they say otherwise. H was searched throughout one sphere, of radius 3.5 Å about an O, so its forms lie at different places. At +1 it's a hydroxyl. At −1 it was searched as H⁻ on metal, and separately as a hydroxyl beside two electrons that metals trap within 4.2 Å of the H, and a level takes the lower of those in each method unless it says otherwise. That second search mostly began by drawing two metals together as the O between them made way. It had no learned potential, hops or settling, so how fast its form arises is unknown, and charge 0 wasn't started from it. A hop moves an O or H by over 1.5 Å to another site, or changes what an H is bonded to. It keeps any trapped electrons at every minimum and saddle on its way, and in r²SCAN has a barrier back of at least 0.15 eV. Its barrier is r²SCAN's highest saddle over the start, with no zero-point energy or correction for images. Where it has several, those within 0.1 eV of that one were tested too, and some lower ones, as where its prefactor is large. Its rate adds the waiting time over any of them that lengthens the wait by a quarter or more in some method. An untested one may still be the slowest. A rate is along that one way, and counts no time in any minimum but the start. A hop's end may fall further. A single hop may be undone, so these aren't the activation energies of diffusion. Climbing-image nudged elastic bands (NEBs) ran towards the likeliest neighbouring minima. A saddle was sought at each hump, and any that converged was relaxed down both sides, until saddles, or NEBs with no hump, joined the two ends, or a few rounds had run. The lowest hops found are given, with each sort of end in turn. Rates are from harmonic transition-state theory with quantum modes and no thermal expansion, times Skodje and Truhlar's tunnelling factor for a parabolic barrier. A prefactor is one saddle's rate divided by exp(−barrier/kT), so it includes the zero-point energy, which the barrier leaves out. Every method's rate has r²SCAN's prefactor, in which any other mode within 15 cm⁻¹ of zero counts as 15. The modes are the whole cell's, at the lower cutoff. Structures and charges are r²SCAN's. In, Ga and Zn count as bonded to O within 2.65, 2.35 and 2.5 Å, and to H within 2.45, 2.2 and 2.25. A bond to O is broken or made if it passes that by 0.15 Å on both sides. Coordinates are in Å from the O, the vacant site, the H or the middle of two H.", "film's_making": "The film is modelled by 6 cubic, periodic and stoichiometric cells of 168 atoms, with no surface and no hydrogen of their own. A learned potential cooled each from a melt, at 10 K/ps from 1,900 to 700 K, at no pressure. 2 more of this film's cells were dropped for beginning to crystallise. r²SCAN relaxed the cells to zero pressure, though a cube keeps a shear stress of about 1 GPa, and aged them: it put a vacancy (neutral, and +2) or a proton at each O, or a hydride beside each metal atom, relaxed, undid that and relaxed again, and kept any form that was over 0.04 eV lower with no O–O or metal–metal bond. A wider search can still find lower ones. A sputtered or ALD film isn't made so, and its structure may differ.", "known_errors": "At 34 sites r²SCAN's search was repeated with twice the effort and another seed. Of their 50 lowest barriers, 37 stayed within 0.05 eV. The rest moved by a median of 24%, and three several-fold, mostly as the defect began in another form. At the full cutoff and with opposite finite differences, 12 hops' r²SCAN prefactors moved by 0.08 of a decade (root mean square; 20%), but the harmonic approximation itself wasn't tested. Converged again in cells eight times as large, in r²SCAN at the lower cutoff, 61 barriers moved by 0.10 eV (root mean square; 12% of their mean), and most where the defect rearranges the film widely. Nine more had saddles whose filled level lay over r²SCAN's conduction edge or within 0.3 eV of it, and at least four of those ionised. Even with their electrons kept at the defect, the nine fell by 25% on average (17% in HSE06 at those structures), and two by over 75%. At the same structures, 31 r²SCAN barriers differed in VASP by 0.05 eV (root mean square; 6%). Against the RPA at the same structures, 36 barriers of defects with H were on average 12% lower in r²SCAN, and 7 to 8% in HSE06 and DD-PBE0, while HISS's scattered by 12%. For 24 of bare vacancies, the root mean square difference was 5% in HSE06 and DD-PBE0, 10% in r²SCAN and 14% in HISS. ", "lab_check": "We found no measurement of single hops in a film, or of H⁻'s, so only H⁺'s long-range diffusion was tested. For H⁺ in crystalline In₂O₃, HSE06's diffusivity at 450 °C was 6 times the measured one, within our bar of 30 times, but its activation energy was 44% (0.21 eV) too high, which misses our bar of 25%. In amorphous InGaZnO₄, HSE06's diffusivity (a geometric mean of eight cells) was off from four measured ones by a factor of 12 (from the logarithms' root mean square), within the bar of 30, being about 12 times too low at 100 °C and 19 times too high at 400. Its activation energy was 54% (0.44 eV) over the slope through those four, which misses the bar of 25%, and the other methods' were 46 to 68% over. The search was widened after the first comparison, in which HSE06 had a factor of 14 and 61%. The four are from one study, by way of a later paper's figure, of films rich in H whose ratio we took to be 1:1:1, and don't lie on one line: deuterium's slope up to 200 °C is 0.89 eV, and H's from 300 °C is 1.29. In crystalline ZnO, where we set no bar as measured slopes disagree, HSE06's diffusivity at 300 °C was about 85 times two measured ones, which traps may lower. Models of films' anneals and transistors' drift that were built on like calculations have missed their tests against measurements.", "cell": {"atoms": "In32 Ga16 Zn24 O96", "side_Å": 12.91, "film's_density_g/cm³": 6.04}, "site": "cell 5, site 72, an O that was chosen at random, apart from its cell's others", "charges": [{"charge": "+1", "start": {"hydrogen_is": "a hydroxyl", "hydrogen": [{"nearest_O_Å": 0.974, "next_O_Å": 1.89, "between_those_O_Å": 2.8, "nearest_O's_metals": "In at 2.17 Å (5 O), In at 2.32 Å (6 O), In at 2.34 Å (6 O)", "Bader_charge_e": 0.59}]}, "search": "29 relaxations at neighbouring places, 22 NEBs and 27 saddles", "hops": [{"hop": "the proton moves to another O", "saddles_on_the_way": 1, "H_moves_Å": [1.64], "film's_change": {"furthest_move": "O by 0.51 Å", "move_over_0.5_Å": "1 O", "bonds_broken": "1 In–O and 1 Ga–O"}, "saddle": {"its_unstable_mode_moves_most": "H", "hydrogen": [{"nearest_O_Å": 1.033, "next_O_Å": 1.56, "between_those_O_Å": 2.54, "nearest_O's_metals": "Zn at 2.05 Å (4 O), In at 2.21 Å (6 O), In at 2.21 Å (6 O)", "Bader_charge_e": 0.62}], "atoms_within_3.5_Å_of_the_moving_H_xyz": "H 0.00 0.00 0.00; O 0.64 0.64 0.49; O -0.37 -1.11 -1.04; In 1.93 -1.07 -0.05; Zn -0.67 2.15 0.00; O -2.07 -0.48 1.24; O 0.75 -2.44 1.17; In -2.63 -1.21 -0.69; In -0.85 -1.79 2.33; In 1.20 1.39 2.50; O 2.80 0.31 -1.31; O 0.49 2.90 -1.40; O -0.41 2.71 1.90; In 2.36 2.28 -0.74; In -0.64 -1.03 -3.14; In 0.07 -3.29 -0.71; O -2.43 2.37 -0.62; O 0.09 -0.18 3.45", "imaginary_wavenumber_cm⁻¹": 31}, "end": {"hydrogen_is": "a hydroxyl", "hydrogen": [{"nearest_O_Å": 1.0, "next_O_Å": 1.69, "between_those_O_Å": 2.69, "nearest_O's_metals": "Zn at 2.07 Å (4 O), In at 2.16 Å (6 O), In at 2.17 Å (6 O)", "Bader_charge_e": 0.62}]}, "end_over_the_start_eV": {"r²SCAN": 0.39, "HSE06": 0.39, "DD-PBE0": 0.4, "HISS": 0.43, "HSE06, relaxed": 0.39}, "barrier_eV": {"r²SCAN": 0.58, "HSE06": 0.6, "DD-PBE0": 0.6, "HISS": 0.65}, "barrier's_range_across_methods": {"eV": 0.07, "percent_of_their_mean": 11}, "zero-point_change_eV": -0.04, "rates": {"100 °C": {"prefactor_THz": 6.6, "log10_of_the_rate_per_second": {"r²SCAN": 4.9, "HSE06": 4.8, "DD-PBE0": 4.7, "HISS": 4.0}, "range_in_decades": 0.9, "H's_rate_over_D's": 1.4}, "250 °C": {"prefactor_THz": 4.7, "log10_of_the_rate_per_second": {"r²SCAN": 7.0, "HSE06": 6.9, "DD-PBE0": 6.9, "HISS": 6.4}, "range_in_decades": 0.7, "H's_rate_over_D's": 1.3}, "400 °C": {"prefactor_THz": 3.8, "log10_of_the_rate_per_second": {"r²SCAN": 8.2, "HSE06": 8.1, "DD-PBE0": 8.1, "HISS": 7.7}, "range_in_decades": 0.5, "H's_rate_over_D's": 1.2}}, "notes": ["At the saddle, a run in relaxed HSE06 failed."]}, {"hop": "the proton moves to another O", "saddles_on_the_way": 1, "H_moves_Å": [2.61], "film's_change": {"furthest_move": "O by 0.59 Å", "move_over_0.5_Å": "1 O", "bonds_broken": "1 Ga–O"}, "saddle": {"its_unstable_mode_moves_most": "H", "hydrogen": [{"nearest_O_Å": 1.247, "next_O_Å": 1.27, "between_those_O_Å": 2.47, "nearest_O's_metals": "In at 2.11 Å (5 O), In at 2.30 Å (6 O), In at 2.36 Å (6 O)", "Bader_charge_e": 0.59}], "atoms_within_3.5_Å_of_the_moving_H_xyz": "H 0.00 0.00 0.00; O -0.99 -0.68 0.33; O 1.19 0.44 0.08; In 0.78 -0.79 1.80; O -0.71 0.74 -2.22; In -1.74 -0.84 -1.63; O -0.02 1.08 2.31; Zn 2.25 -0.54 -1.21; O 1.21 -2.53 0.35; In 1.23 2.45 1.04; O 1.09 -1.39 -2.55; Zn -1.69 1.96 1.73; O -0.61 3.09 0.29; In -0.93 -2.98 0.87; In -0.55 2.75 -1.89; O -1.29 -2.96 -1.27", "imaginary_wavenumber_cm⁻¹": 1290}, "end": {"hydrogen_is": "a hydroxyl", "hydrogen": [{"nearest_O_Å": 1.001, "next_O_Å": 1.68, "between_those_O_Å": 2.67, "nearest_O's_metals": "Zn at 2.00 Å (4 O), In at 2.19 Å (6 O), In at 2.36 Å (6 O)", "Bader_charge_e": 0.61}]}, "end_over_the_start_eV": {"r²SCAN": -0.68, "HSE06": -0.66, "DD-PBE0": -0.66, "HISS": -0.61, "HSE06, relaxed": -0.66}, "barrier_eV": {"r²SCAN": 0.66, "HSE06": 0.65, "DD-PBE0": 0.67, "HISS": 0.74, "HSE06, relaxed": 0.65}, "barrier's_range_across_methods": {"eV": 0.09, "percent_of_their_mean": 14}, "zero-point_change_eV": -0.12, "rates": {"100 °C": {"prefactor_THz": 880.0, "log10_of_the_rate_per_second": {"r²SCAN": 6.1, "HSE06": 6.1, "DD-PBE0": 5.9, "HISS": 4.9, "HSE06, relaxed": 6.2}, "range_in_decades": 1.3, "H's_rate_over_D's": 7.3}, "250 °C": {"prefactor_THz": 160.0, "log10_of_the_rate_per_second": {"r²SCAN": 7.9, "HSE06": 7.9, "DD-PBE0": 7.8, "HISS": 7.0, "HSE06, relaxed": 8.0}, "range_in_decades": 0.9, "H's_rate_over_D's": 3.4}, "400 °C": {"prefactor_THz": 74.0, "log10_of_the_rate_per_second": {"r²SCAN": 9.0, "HSE06": 9.0, "DD-PBE0": 8.9, "HISS": 8.3, "HSE06, relaxed": 9.0}, "range_in_decades": 0.7, "H's_rate_over_D's": 2.6}}}, {"hop": "the proton moves to another O", "saddles_on_the_way": 1, "H_moves_Å": [1.91], "film's_change": {"furthest_move": "O by 0.49 Å", "bonds_broken": "1 In–O and 1 Ga–O"}, "saddle": {"its_unstable_mode_moves_most": "H", "hydrogen": [{"nearest_O_Å": 1.108, "next_O_Å": 1.43, "between_those_O_Å": 2.47, "nearest_O's_metals": "Ga at 1.92 Å (4 O), In at 2.20 Å (5 O), In at 2.29 Å (6 O)", "Bader_charge_e": 0.62}], "atoms_within_3.5_Å_of_the_moving_H_xyz": "H 0.00 0.00 0.00; O -0.74 0.02 0.82; O 0.60 -0.52 -1.18; In -1.75 -0.84 -1.04; O 2.07 1.39 0.33; Zn 0.52 2.48 -0.23; In 0.31 -1.34 2.19; O 1.81 -1.95 0.93; Ga -2.36 0.92 1.32; In 2.84 -0.42 -0.35; O -0.96 -2.76 -0.60; In 1.12 -2.77 -0.93; O -1.26 2.78 -0.82; O -1.48 0.42 -2.81; O -3.22 0.64 -0.30; In 0.38 -0.50 -3.34; O 1.19 0.33 3.23", "imaginary_wavenumber_cm⁻¹": 577}, "end": {"hydrogen_is": "a hydroxyl", "hydrogen": [{"nearest_O_Å": 1.018, "next_O_Å": 1.66, "between_those_O_Å": 2.66, "nearest_O's_metals": "Ga at 1.91 Å (4 O), In at 2.22 Å (5 O), In at 2.30 Å (6 O)", "Bader_charge_e": 0.63}]}, "end_over_the_start_eV": {"r²SCAN": 0.62, "HSE06": 0.63, "DD-PBE0": 0.64, "HISS": 0.68, "HSE06, relaxed": 0.63}, "barrier_eV": {"r²SCAN": 0.9, "HSE06": 0.89, "DD-PBE0": 0.89, "HISS": 0.91, "HSE06, relaxed": 0.89}, "barrier's_range_across_methods": {"eV": 0.03, "percent_of_their_mean": 3}, "zero-point_change_eV": -0.1, "rates": {"100 °C": {"prefactor_THz": 100.0, "log10_of_the_rate_per_second": {"r²SCAN": 1.9, "HSE06": 2.1, "DD-PBE0": 2.0, "HISS": 1.7, "HSE06, relaxed": 2.0}, "range_in_decades": 0.4, "H's_rate_over_D's": 3.1}, "250 °C": {"prefactor_THz": 42.0, "log10_of_the_rate_per_second": {"r²SCAN": 5.0, "HSE06": 5.1, "DD-PBE0": 5.0, "HISS": 4.8, "HSE06, relaxed": 5.1}, "range_in_decades": 0.3, "H's_rate_over_D's": 2.3}, "400 °C": {"prefactor_THz": 26.0, "log10_of_the_rate_per_second": {"r²SCAN": 6.7, "HSE06": 6.8, "DD-PBE0": 6.7, "HISS": 6.6, "HSE06, relaxed": 6.8}, "range_in_decades": 0.2, "H's_rate_over_D's": 2.0}}}]}, {"charge": "−1", "start": {"hydrogen_is": "H on metal", "hydrogen": [{"nearest_O_Å": 2.61, "its_metals": "Zn at 1.76 Å (4 O), In at 1.87 Å (5 O)", "Bader_charge_e": -0.45}]}, "search": "22 relaxations at neighbouring places, 14 NEBs and 21 saddles", "ionising": "It can give electrons to the conduction band, as it becomes a hydroxyl. In r²SCAN the lowest such way found has its top 1.28 eV over the start. That is only an upper bound, and has no rate, since the band lies well over its true edge at this k-point.", "hops": [{"hop": "H moves among the metals", "saddles_on_the_way": 1, "H_moves_Å": [2.9], "film's_change": {"furthest_move": "O by 0.40 Å"}, "saddle": {"its_unstable_mode_moves_most": "H", "hydrogen": [{"nearest_O_Å": 2.427, "its_metals": "Zn at 1.63 Å (4 O)", "Bader_charge_e": -0.39}], "atoms_within_3.5_Å_of_the_moving_H_xyz": "H 0.00 0.00 0.00; Zn 1.14 0.27 -1.13; O 2.00 -1.36 0.15; O -1.25 1.99 0.64; Zn -0.90 0.91 2.14; O -0.71 -1.22 2.09; O -0.49 -0.19 -2.48; Zn 0.51 -2.30 1.02; In -1.63 -1.71 -1.62; O 1.40 2.24 -1.36; O -0.85 -3.06 -0.25; In -0.59 2.94 -1.13; O -3.18 -0.76 -0.41; Zn -2.59 -1.28 1.71; In 2.92 -0.36 1.64; In -3.17 1.42 -0.03", "imaginary_wavenumber_cm⁻¹": 202}, "end": {"hydrogen_is": "H on metal", "hydrogen": [{"nearest_O_Å": 2.317, "its_metals": "Zn at 1.88 Å (4 O), In at 1.92 Å (5 O)", "Bader_charge_e": -0.42}]}, "end_over_the_start_eV": {"r²SCAN": 0.93, "HSE06": 0.88, "DD-PBE0": 0.89, "HISS": 0.89, "HSE06, relaxed": 0.88}, "barrier_eV": {"r²SCAN": 1.16, "HSE06": 1.15, "DD-PBE0": 1.15, "HISS": 1.17, "HSE06, relaxed": 1.14}, "barrier's_range_across_methods": {"eV": 0.03, "percent_of_their_mean": 3}, "zero-point_change_eV": -0.01, "rates": {"100 °C": {"prefactor_THz": 5.5, "log10_of_the_rate_per_second": {"HSE06": -2.8, "DD-PBE0": -2.8, "HISS": -3.0, "HSE06, relaxed": -2.6}, "range_in_decades": 0.4, "H's_rate_over_D's": 1.4}, "250 °C": {"prefactor_THz": 5.4, "log10_of_the_rate_per_second": {"HSE06": 1.7, "DD-PBE0": 1.6, "HISS": 1.5, "HSE06, relaxed": 1.8}, "range_in_decades": 0.3, "H's_rate_over_D's": 1.3}, "400 °C": {"prefactor_THz": 5.3, "log10_of_the_rate_per_second": {"HSE06": 4.1, "DD-PBE0": 4.1, "HISS": 4.0, "HSE06, relaxed": 4.2}, "range_in_decades": 0.2, "H's_rate_over_D's": 1.2}}, "notes": ["At the saddle, in r²SCAN, the highest filled level lies over the conduction edge or within 0.3 eV of it, so in a larger cell the band may take its electrons."]}, {"hop": "H moves among the metals", "saddles_on_the_way": 1, "H_moves_Å": [3.62], "film's_change": {"furthest_move": "O by 0.67 Å", "move_over_0.5_Å": "1 O and 1 Zn", "bonds_broken": "1 Ga–O"}, "saddle": {"its_unstable_mode_moves_most": "H", "hydrogen": [{"nearest_O_Å": 2.303, "its_metals": "Zn at 1.57 Å (4 O)", "Bader_charge_e": -0.34}], "atoms_within_3.5_Å_of_the_moving_H_xyz": "H 0.00 0.00 0.00; Zn -0.60 -1.44 0.04; O 1.25 1.33 1.41; O -0.83 -1.26 -2.01; O 0.08 -1.61 2.17; O 1.49 1.99 -1.45; Ga -0.27 2.27 1.91; O -1.72 1.03 2.28; In 1.77 -0.40 2.46; O -0.70 3.05 0.24; Ga 2.29 2.23 0.21; O -2.53 -1.92 0.66; In -0.37 0.42 -3.22; Ga -3.09 0.54 0.94; Ga -0.01 3.04 -1.53", "imaginary_wavenumber_cm⁻¹": 279}, "end": {"hydrogen_is": "H on metal", "hydrogen": [{"nearest_O_Å": 2.409, "its_metals": "Ga at 1.59 Å (3 O), Zn at 1.85 Å (4 O)", "Bader_charge_e": -0.43}]}, "end_over_the_start_eV": {"r²SCAN": 0.15, "HSE06": 0.12, "DD-PBE0": 0.11, "HISS": 0.08, "HSE06, relaxed": 0.12}, "barrier_eV": {"r²SCAN": 1.22, "HSE06": 1.33, "DD-PBE0": 1.34, "HISS": 1.43, "HSE06, relaxed": 1.32}, "barrier's_range_across_methods": {"eV": 0.21, "percent_of_their_mean": 16}, "zero-point_change_eV": -0.04, "rates": {"100 °C": {"prefactor_THz": 48.0, "log10_of_the_rate_per_second": {"HSE06": -4.2, "DD-PBE0": -4.4, "HISS": -5.6, "HSE06, relaxed": -4.2}, "range_in_decades": 1.5, "H's_rate_over_D's": 1.4}, "250 °C": {"prefactor_THz": 43.0, "log10_of_the_rate_per_second": {"HSE06": 0.8, "DD-PBE0": 0.7, "HISS": -0.2, "HSE06, relaxed": 0.9}, "range_in_decades": 1.0, "H's_rate_over_D's": 1.3}, "400 °C": {"prefactor_THz": 41.0, "log10_of_the_rate_per_second": {"HSE06": 3.7, "DD-PBE0": 3.6, "HISS": 2.9, "HSE06, relaxed": 3.7}, "range_in_decades": 0.8, "H's_rate_over_D's": 1.3}}, "notes": ["At the saddle, in r²SCAN, the highest filled level lies over the conduction edge or within 0.3 eV of it, so in a larger cell the band may take its electrons."]}]}], "note_on_the_runs": "A run of rough relaxations has up to four, with the time of all and the steps of the longest.", "run_times": ["rough r²SCAN relaxations of a search, in our DFT code, 15 runs (169 atoms): 114 to 526 s each on 8 vCPUs (AMD EPYC).", "rough r²SCAN bands, with their saddles and descents, in our DFT code, 36 runs (169 atoms): 133 to 2,251 s each on 8 vCPUs (AMD EPYC).", "r²SCAN saddle search and single point, in our DFT code, 6 runs (169 atoms): 191 to 498 s each on 8 vCPUs (AMD EPYC).", "single points in HSE06, DD-PBE0, HISS, with the search for lower states, in our DFT code, 10 runs (169 atoms): 39 to 114 s each on one H200.", "r²SCAN relaxation and single point, in our DFT code, 5 runs (169 atoms): 154 to 267 s each on 8 vCPUs (AMD EPYC).", "HSE06 relaxation and single point, in our DFT code, 5 runs (169 atoms): 21 to 33 s each on one H200.", "the whole cell's rough r²SCAN force constants, by finite differences, in our DFT code, 7 runs (169 atoms): 159 to 215 s each on one H200.", "HSE06 saddle search and single point, in our DFT code, 4 runs (169 atoms): 29 to 44 s each on one H200."]}